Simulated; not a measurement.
{"fragment": "Mo(PhEt)2", "formula": "MoC16H20", "covered_by": "O*, 8 in the cell, or 4.6 a nm²", "abbreviations": {"PhEt": "ethylbenzene, C8H10"}, "face": "Mo(110)", "about": "Part of a network of reactions for the thermal atomic layer deposition of Mo on itself. The slab was cut from the crystal at rev-vdW-DF2's lattice (a = 3.149 Å), and is 6.7 Å thick, with its lowest 50% of atoms held. In rev-vdW-DF2's tests of this slab with Cl, CO and an adatom, a finer k-mesh than the energies' moved an energy of adsorption by up to 0.03 eV (1.5%), a wider cell (where the site was the same) by 0.02 eV (0.8%), and more held layers by 0.02 eV (0.9%), where the percentages are of those energies' mean size. ", "method": "Plane-wave PAW DFT in our DFT code. rev-vdW-DF2 made the structures and vibrations, from starts that learned potentials proposed, and r²SCAN+rVV10, optB88-vdW and RPBE are single points on those structures. optB88-vdW is close kin to rev-vdW-DF2, so their agreement shows little. RPBE has no dispersion, so it binds large fragments too weakly, to the slab and to each other. A star marks what is adsorbed. Energies are electronic, with no zero-point energy unless they say so. PET-MAD ran with D3 dispersion. The slab is Mo100, with its lowest 50 atoms held, in a cell of 1.75 nm² by 30 Å, with a dipole correction. Its k-mesh is 2×2 shifted for structures and 3×3 for energies, which are extrapolated from a Gaussian smearing of 0.2 eV. Each energy had a search for lower electronic states. rev-vdW-DF2's also tested for a magnet, and the other methods have spin only where it found one. In a bond or a structure the slab's atoms are marked (s) and the layer's (l), and z is from the slab's highest atom under the layer alone. Atoms count as bonded within 1.22 times the sum of their covalent radii plus 0.1 Å, and hollows of different stacking aren't told apart. Wavenumbers are with the slab held still, so by the reduced mass the stretch of a bond to one of its atoms is too low, by up to about half where that atom is much the lighter. The layer is held still too, so the stretch of a heavy atom's bond to one of its light atoms can be several times too low. The layer's copies are spectators, and whatever the equation names is added to them. Every structure has that same count, which stay whole on the slab but are arranged anew, and its energy is taken against the layer alone, as its own search arranged it, which needn't be the lowest way. What is added can squeeze the spectators into the rest of a small cell, which can cost more than on a wide face at this coverage. Only a metal atom that is added, bare or in a complex, may bond to spectators, and not if one of its ligands is their like. Any other bond to one counts as another species, and so as another step. Whether such a layer would form, or last at a process's temperature, isn't tested here.", "the_layer_alone_in_rev-vdW-DF2": {"copies_by_their_bonds": {"O to 3 Mo": 8}}, "known_errors": ["Against 9 binding energies of H, O and small molecules on Ru, Rh and Ir, derived from measurements, the mean absolute error was 0.33 eV (29% of the mean size) in rev-vdW-DF2, 0.49 (43%) in r²SCAN+rVV10, 0.33 (29%) in optB88-vdW and 0.29 (25%) in RPBE. In rev-vdW-DF2, all of them were too strong. RPBE's error is mostly that of NH₃ and two alkanes, which it binds too weakly or not at all. In rev-vdW-DF2, 7 differences between them of over 0.2 eV (0.61 on average) were 25% off, and 100% had the right sign. So rev-vdW-DF2 missed our pass mark (0.2 eV and 25%, with differences under 50% off and 85% right in sign). Trends between faces are barely tested. No measured case had a halogen, a precursor or a large ligand, or was on Mo or a compound.", "In all 26 whole reactions that were checked against tabulated enthalpies (of metal halides, carbonyls and RuO₄), all four methods put the way from the gaseous precursor to the film too far uphill, by a mean 1.6 to 1.9 eV a molecule (47% to 57% of the mean size). Their spread doesn't show this error, and how it's shared among the steps is unknown.", "That check is of clean faces. Among spectators only two values were checked, water's binding among O on Ru and CO's barrier to burning among O on Rh (with 0.44 of a layer, against the measured 0.5), and the mean absolute error was 0.18 eV (20% of the mean size) in rev-vdW-DF2, 0.33 (37%) in r²SCAN+rVV10, 0.18 (21%) in optB88-vdW and 0.27 (30%) in RPBE. These are too few for a pass.", "A lower arrangement may exist. A fragment that is no step's reactant has seldom had such a start.", "Of 161 random states and tops on covered faces, a search twice as long from another seed found one lower by over 0.1 eV for 29 (18%), by 1.12 eV at most, and only a higher one for 25. It found one for 1 of the 2 that had none.", "In 14 random cases with no spin in the narrower cells, VASP's r²SCAN+rVV10 gave the saddles' heights over their two ends within 0.008 eV of this program's on average (1.0% of their mean size), and 0.04 eV at worst."], "search": "The learned potential PET-MAD relaxed 56 starts, and then 48 changes to the lowest. The starts brought the free molecule down onto the layer or into a hole in it, or took its poses from the clean face, so a lower form may lie behind a barrier. One more had DFT's state on the clean face, held while the spectators settled. Another learned potential relaxed the lowest again. DFT relaxed 6 of the proposed structures.", "reaction": "Mo(PhEt)2(g) → Mo(PhEt)2*", "its_energy_eV": {"covered": {"rev-vdW-DF2": -1.86, "r²SCAN+rVV10": -2.15, "optB88-vdW": -1.84, "RPBE": 0.66, "range": "2.81 eV, 173% of their mean size (0.31 eV without RPBE)", "signs": "differ, but only by RPBE's"}, "clean": {"rev-vdW-DF2": -2.2, "r²SCAN+rVV10": -2.51, "optB88-vdW": -2.11, "RPBE": 0.21}}, "rise_from_the_clean_face_eV": {"rev-vdW-DF2": 0.34, "r²SCAN+rVV10": 0.36, "optB88-vdW": 0.27, "RPBE": 0.45, "range": "0.18 eV, 51% of their mean size (0.09 eV without RPBE)", "signs": "agree"}, "in_rev-vdW-DF2": {"bonded": "C to 1 Mo (×3); C to 3 Mo; H to 1 Mo", "bonded_on_the_clean_face": "C to 1 Mo (×3); C to 3 Mo; C to 2 Mo", "bonds_to_the_slab_Å": {"C27–Mo(s)": [2.61], "C30–Mo(s)": [2.27], "C32–Mo(s)": [2.42, 2.52, 2.56], "H33–Mo(s)": [2.17], "C34–Mo(s)": [2.26]}, "own_bonds_Å": {"C2–C6": 1.53, "Mo1–C9": 2.26, "C6–C9": 1.51, "Mo1–C10": 2.27, "C9–C10": 1.44, "Mo1–C12": 2.29, "C10–C12": 1.41, "Mo1–C14": 2.24, "C12–C14": 1.43, "Mo1–C16": 2.29, "C14–C16": 1.43, "Mo1–C18": 2.29, "C9–C18": 1.43, "C16–C18": 1.41, "C20–C24": 1.53, "Mo1–C27": 2.33, "C24–C27": 1.53, "Mo1–C28": 2.3, "C27–C28": 1.45, "Mo1–C30": 2.23, "C28–C30": 1.45, "Mo1–C32": 2.43, "C30–C32": 1.5, "Mo1–C34": 2.22, "C32–C34": 1.5, "Mo1–C36": 2.32, "C27–C36": 1.45, "C34–C36": 1.46}, "bader_charge_e": -0.42, "bader_charges_e": {"Mo1": 1.1, "C2": 0.03, "C6": 0.07, "C9": -0.11, "C10": -0.12, "C12": -0.11, "C14": -0.14, "C16": -0.11, "C18": -0.12, "C20": 0.02, "C24": 0.06, "C27": -0.19, "C28": -0.19, "C30": -0.32, "C32": -0.33, "C34": -0.33, "C36": -0.2}, "work_function_eV": {"the_layer_alone": 5.01, "with_it": 3.82}, "wavenumbers_cm-1": "24 33 44 53 62 89 95 105 117 136 145 155 179 228 233 238 261 270 285 302 331 348 363 378 393 413 427 475 484 500 525 540 550 608 615 643 688 707 734 745 760 787 812 816 838 845 848 878 898 901 920 948 957 973 976 992 1011 1017 1047 1051 1063 1064 1070 1117 1123 1126 1170 1172 1231 1244 1251 1264 1269 1306 1308 1318 1341 1362 1362 1367 1388 1397 1402 1418 1423 1431 1438 1443 1454 1461 1484 2655 2868 2897 2934 2938 2942 2943 2998 3008 3015 3016 3020 3037 3063 3066 3078 3079 3084 3091 3094", "to_the_nearest_spectators_Å": ["H21–O(l) 2.41", "H26–O(l) 2.60", "H29–O(l) 2.75"], "structure_Å": "Mo1 0.00 0.00 3.99; C2 -3.90 0.88 4.21; H3 -4.33 0.10 4.85; H4 -3.50 0.39 3.30; H5 -4.72 1.53 3.89; C6 -2.82 1.69 4.93; H7 -3.26 2.13 5.85; H8 -2.52 2.55 4.31; C9 -1.57 0.93 5.32; C10 -0.34 1.65 5.52; H11 -0.32 2.72 5.33; C12 0.85 0.98 5.87; H13 1.78 1.55 5.96; C14 0.85 -0.44 6.01; H15 1.78 -0.97 6.24; C16 -0.38 -1.16 5.93; H17 -0.39 -2.24 6.07; C18 -1.57 -0.48 5.58; H19 -2.48 -1.05 5.44; C20 2.49 -3.03 3.83; H21 2.12 -3.79 3.13; H22 3.42 -3.42 4.26; H23 1.76 -2.91 4.63; C24 2.78 -1.70 3.14; H25 3.26 -1.00 3.84; H26 3.53 -1.88 2.35; C27 1.56 -0.99 2.56; C28 1.61 0.46 2.42; H29 2.55 0.97 2.67; C30 0.42 1.25 2.19; H31 0.41 2.32 2.42; C32 -0.84 0.54 1.77; H33 -1.77 1.14 1.98; C34 -0.95 -0.89 2.19; H35 -1.92 -1.35 2.39; C36 0.28 -1.65 2.38; H37 0.20 -2.72 2.62; Mo(s) 1.73 -1.25 -0.04; Mo(s) 0.77 1.35 -0.05; Mo(s) -2.02 1.38 -0.16; Mo(s) -1.00 -1.19 -0.05; O(l) 1.16 -4.73 1.12; O(l) 5.81 -2.17 1.12; O(l) 4.77 0.49 1.13"}, "run_times": ["a search for a fragment's layers with the learned potential PET-MAD (137 atoms): 3,365 s on 16 vCPUs (AMD EPYC).", "anneals by molecular dynamics, and relaxations with a learned potential, and not DFT (108 atoms): 168 s on one shared H100.", "relaxations with a learned potential, and not DFT, 2 runs (108 to 145 atoms): 2 to 3 s each on one shared H100.", "rev-vdW-DF2 relaxation of a slab in our DFT code, 9 runs (108 to 145 atoms): 84 to 4,755 s each on 16 vCPUs (AMD EPYC, Intel Xeon).", "rev-vdW-DF2 single point on a slab in our DFT code, with a search for lower electronic states, 2 runs (108 atoms): 78 to 362 s each on 16 vCPUs (AMD EPYC).", "a search for a fragment's poses with the learned potential PET-MAD (137 atoms): 719 s on 16 vCPUs (AMD EPYC).", "a search for a fragment's poses among spectators with the learned potential PET-MAD (145 atoms): 660 s on 16 vCPUs (Intel Xeon).", "a search for spectators' places around a held fragment with the learned potential PET-MAD (145 atoms): 133 s on 16 vCPUs (Intel Xeon).", "a run of our DFT code that needed more memory, 3 runs (108 to 145 atoms): 220 to 1,960 s each on 16 vCPUs (AMD EPYC).", "rev-vdW-DF2 relaxation of a slab in our DFT code (145 atoms): 2,797 s on 32 vCPUs (Intel Xeon).", "rev-vdW-DF2 single point on a slab in our DFT code, with a search for lower electronic states, 2 runs (108 to 145 atoms): 292 to 456 s each on 32 vCPUs (AMD EPYC, Intel Xeon).", "r²SCAN+rVV10 single point on a slab in our DFT code, with a search for lower electronic states, 2 runs (108 to 145 atoms): 462 to 646 s each on 16 vCPUs (AMD EPYC).", "optB88-vdW single point on a slab in our DFT code, with a search for lower electronic states, 2 runs (108 to 145 atoms): 135 to 155 s each on 16 vCPUs (AMD EPYC).", "RPBE single point on a slab in our DFT code, with a search for lower electronic states, 2 runs (108 to 145 atoms): 125 to 143 s each on 16 vCPUs (AMD EPYC).", "rev-vdW-DF2 force constants of an adsorbate by finite differences in our DFT code, 7 runs (145 atoms): 1,630 to 2,942 s each on 16 vCPUs (AMD EPYC, Intel Xeon)."]}